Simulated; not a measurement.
{"title": "H• breaking the last C–C back bond of (*C)CH₃, on diamond(100)-(2×1), with one H on each dimer atom (after 2 H₂)", "sort": "a radical's attack on the last back bond", "process": "chemical etching, by neutral molecules or atoms in a vacuum, with no ions, light or solvent", "equation": "(*C)CH₃ + H(g) → *C• + CH₄(g)", "notation": "A star marks an atom that is bound to the rest of the solid, a dot a dangling bond, and (g) one molecule or atom in the gas.", "surface": "diamond(100)-(2×1), with one H on each dimer atom. The surface had already been through (*C)₂(*CH)CH + H₂(g) → (*C)₂CH₂ + *CH₂. Then came (*C)₂CH₂ + H₂(g) → (*C)CH₃ + *CH. Each earlier step gave the lowest such product that a search found, whatever its barrier.", "molecules": ["H, hydrogen atom"], "series": [{"series": "A radical breaks one of a surface atom's bonds (the etchant: H; the atom's end groups: H₃; the atom's bonds to the solid: 1; the atom that the radical attacks: the reacting one; the earlier steps: 2 × H₂; the kind of bond: one to the solid)", "what_changes": "the surface and its site", "here": "diamond(100)-(2×1), with one H on each dimer atom; site 1; (*C)CH₃; bond to *C (a back bond)"}, {"series": "A radical breaks one of a surface atom's bonds (the etchant: H; the surface: diamond(100)-(2×1), with one H on each dimer atom; the site: 1; the atom's end groups at first: H; the atom that the radical attacks: the reacting one; the kind of bond: one to the solid; the earlier steps' gas: H₂)", "what_changes": "the number of earlier steps on that atom, and where an atom has unlike bonds the one that breaks", "here": "2, (*C)CH₃, bond to *C (a back bond)"}], "method": {"slab": "The slab was cut from the bulk crystal, with 8 atomic layers and a back of H-ended dimers. The lowest 3 layers and their H are held. For this record DFT relaxed all but the 64 held atoms of the slab's 164 (C₁₂₈H₃₆), in a periodic cell of 10.06 by 10.06 Å at 90° (1.01 nm²) that is 22.5 Å high.", "dft": "Plane-wave PAW DFT, with a cutoff of 510 eV (around which the plane waves fade out), a 2×2 mesh of k-points shifted from Γ by 0.5 and 0.5 of a step, Gaussian smearing of 0.01 eV and a dipole correction. Each gas is one molecule in a box, at the same cutoff. Structures were converged on r²SCAN+rVV10's own forces, to 0.03 eV/Å unless a doubt says otherwise, by our optimiser, in which a learned potential only chooses the next point. Each energy is then a single point with a search for lower electronic states, magnetic ones included. The values in HSE06-D3(BJ), rev-vdW-DF2, RPBE and ωB97M-V are such single points on r²SCAN+rVV10's structures, and not those methods' own minima or saddles. RPBE has no dispersion term, so can put a state that dispersion binds, as it does a large adsorbed molecule, far too high.", "search": "Paths were searched with the potential PET-MAD (PET-MAD-S 1.6, learned from r²SCAN without spin), with D3(BJ) added. From 1 choice of reacting atoms it relaxed 80 poses with the bonds half made, tried to climb from 1 of them to saddles, and drove the bonds from 26 other starts, and found 0 paths. One of the lowest paths was then tried in DFT. Each saddle has a negative curvature in DFT, and was followed down on both sides. A lower path, or another reaction altogether, may exist. Any barrier between the gas and the path's start wasn't searched for in DFT. Beside those counts, a second search from 21 new starts, with another learned potential, offered DFT one further path. The path that is given came from it. Paths that begin after some other reaction were refused. The lowest product was also sought by a second search, from new starts. In a further try DFT led the etchant to the bond along 5 open lines, which PET-MAD had helped to choose. On a line, one of the etchant's atoms was held near points 0.2 Å apart while the rest relaxed roughly, and was then let go. Saddles were sought freely from the humps of any line that ended as asked. Of 5 starts, 5 gave the step's new bonds with no other change, and none took the etchant to another atom or bond. That gave no sound path that is over 0.1 eV lower.", "clusters": "A value “on a cluster” is the slab's in ωB97M-V, plus the named method's less ωB97M-V's on C5H13, which is cut from each structure around the reacting atoms, with H on its 8 cut bonds. A gas is its own cluster. Those runs are the DFT code's, all-electron and scalar-relativistic, with the functionals in x2c-TZVPPall with added diffuse functions, and with no counterpoise correction. CCSD(T) is on restricted Hartree–Fock orbitals, with a frozen core and frozen natural orbitals, in x2c-TZVPPall, and MP2 adds the step to x2c-QZVPPall with diffuse functions, without extrapolating. Whatever the cluster leaves out, such as most of a molecule's binding by dispersion, stays the hybrid's. As a test of the cut, the change from r²SCAN+rVV10 to ωB97M-V in the barrier differs by 0.04 eV between cluster and slab, or 8% of that value.", "zero_point_terms": "They are harmonic, from the vibrations of 10 atoms at and around the reacting bonds, with all the others held.", "warnings": "The optimiser's points go through the program's interface for dynamics, which can warn of a trajectory's energy whenever the search jumps to an unrelated structure. A real change of electronic state at a given structure shows against its single point, and is then listed as a doubt."}, "known_errors": ["For five abstractions of H from silanes and germane by H or Br atoms in the gas, whose measured activation energies are 0.03 to 0.22 eV, r²SCAN+rVV10 and HSE06-D3(BJ) gave no barrier, and CCSD(T) on r²SCAN+rVV10's paths was 67% too low, so all missed our mark. The highest step of one atom's removal didn't predict the measured activation energies of eight whole etches of Si and SiO₂, and missed our mark. Three of those, all by halogens or their atoms, had a stage for which no path to a stable product was found, and the other five were off by 0.8 eV on average (about 80%).", "In a random 44 steps with a whole barrier, a harder search from another seed moved that by a mean 0.04 eV (3%), and lowered no highest saddle by over 0.05 eV, but in two it found only a barrier 0.3 or 0.5 eV (5 or 48%) higher. Of eight with a partial or stray path, it lowered one by 1.05 eV (75% of those barriers' mean). Of 11 with no barrier, it gave a saddle in one. ", "Energies are electronic ones, extrapolated to no smearing, with no zero-point, thermal or entropy terms and no spin–orbit coupling. They hold for this slab and coverage, and the slab's size wasn't varied for this case.", "A surface that earlier steps prepared may not be in its lowest form. ", "An earlier step can leave the site far uphill, by up to 4 eV on diamond and SiC and about 1 eV on H-ended (110) faces of Si and Ge. The next step can relieve that strain, which may then be half or more of its reaction energy.", "The earlier steps leave the group in a pit, where its neighbours' new atoms can press on it, and its leaving relieves that strain. ", "A radical's barrier depends on the side from which it comes, and even a harder search can miss the best side. "], "doubts": ["Semilocal DFT spreads an unpaired electron too widely, which usually lowers a radical's barriers, and can remove them."], "reacting_bonds": {"mechanism_searched": "The radical binds to the reacting C atom, and the bond parts. An attack on the bond's other atom is another step.", "site_and_mechanism": "directly", "bonds_to_form": ["C113–H165"], "bonds_to_break": ["C113–C102"]}, "outcome": "One saddle was found on the path.", "values": [{"quantity": "barrier", "definition": "The energy of the saddle less that of the path's start. That minimum lies above the reactants apart in ωB97M-V, so there the rise from the gas is larger.", "eV": {"r²SCAN+rVV10": 0.43, "CCSD(T) on a cluster": 0.61, "HSE06-D3(BJ)": 0.61, "rev-vdW-DF2": 0.37, "RPBE": 0.32, "ωB97M-V": 0.69}, "agreement": "The slab's 4 methods with dispersion span 0.32 eV, or 74% of r²SCAN+rVV10's value.", "zero_point_term_to_add_eV": {"r²SCAN+rVV10": -0.03}}, {"quantity": "saddle's energy from the gas", "definition": "The energy of the saddle less that of the reactants apart. It's negative where the saddle lies below the gas's level.", "eV": {"r²SCAN+rVV10": 0.33, "CCSD(T) on a cluster": 0.62, "HSE06-D3(BJ)": 0.59, "rev-vdW-DF2": 0.26, "RPBE": 0.4, "ωB97M-V": 0.73}, "agreement": "The slab's 4 methods with dispersion agree on the sign, and span 0.47 eV, or 142% of r²SCAN+rVV10's value. RPBE, without dispersion, has the same sign as r²SCAN+rVV10.", "zero_point_term_to_add_eV": {"r²SCAN+rVV10": 0.0}}, {"quantity": "reverse barrier", "definition": "The energy of the saddle less that of the path's end.", "eV": {"r²SCAN+rVV10": 4.48, "CCSD(T) on a cluster": null, "HSE06-D3(BJ)": 4.49, "rev-vdW-DF2": 4.32, "RPBE": 4.95, "ωB97M-V": 4.57}, "agreement": "The slab's 4 methods with dispersion span 0.25 eV, or 6% of r²SCAN+rVV10's value.", "zero_point_term_to_add_eV": {"r²SCAN+rVV10": -0.13}}, {"quantity": "largest rise", "definition": "Each method's own largest rise from one state to a later one, between the reactants and the products, among the states that it calculated. In r²SCAN+rVV10 it's from the path's start to the saddle.", "eV": {"r²SCAN+rVV10": 0.43, "CCSD(T) on a cluster": 0.62, "HSE06-D3(BJ)": 0.61, "rev-vdW-DF2": 0.37, "RPBE": 0.4, "ωB97M-V": 0.73}, "agreement": "The slab's 4 methods with dispersion span 0.36 eV, or 84% of r²SCAN+rVV10's value.", "zero_point_term_to_add_eV": {"r²SCAN+rVV10": -0.03}}, {"quantity": "adsorption energy", "definition": "The energy of the path's start less that of the reactants apart. It's negative where the gas binds, before it reacts. Only places near the reacting sites were searched.", "eV": {"r²SCAN+rVV10": -0.1, "CCSD(T) on a cluster": 0.0, "HSE06-D3(BJ)": -0.02, "rev-vdW-DF2": -0.11, "RPBE": 0.08, "ωB97M-V": 0.04}, "agreement": "The slab's 4 methods with dispersion disagree on the sign, and span 0.15 eV. RPBE, without dispersion, has the opposite sign to r²SCAN+rVV10.", "zero_point_term_to_add_eV": {"r²SCAN+rVV10": 0.02}}, {"quantity": "reaction energy", "definition": "The energy of the products apart less that of the reactants apart. It's negative where the step releases energy. The surface after was relaxed from this path's end, and may not be in its lowest form.", "eV": {"r²SCAN+rVV10": -4.0, "CCSD(T) on a cluster": null, "HSE06-D3(BJ)": -3.74, "rev-vdW-DF2": -3.92, "RPBE": -4.64, "ωB97M-V": -3.65}, "agreement": "The slab's 4 methods with dispersion agree on the sign, and span 0.35 eV, or 9% of r²SCAN+rVV10's value. RPBE, without dispersion, has the same sign as r²SCAN+rVV10.", "zero_point_term_to_add_eV": {"r²SCAN+rVV10": 0.08}}, {"quantity": "reaction energy before anything leaves", "definition": "The energy of the path's end less that of the reactants apart.", "eV": {"r²SCAN+rVV10": -4.15, "CCSD(T) on a cluster": null, "HSE06-D3(BJ)": -3.9, "rev-vdW-DF2": -4.07, "RPBE": -4.54, "ωB97M-V": -3.84}, "agreement": "The slab's 4 methods with dispersion agree on the sign, and span 0.31 eV, or 7% of r²SCAN+rVV10's value. RPBE, without dispersion, has the same sign as r²SCAN+rVV10.", "zero_point_term_to_add_eV": {"r²SCAN+rVV10": 0.12}}, {"quantity": "desorption energy of what leaves", "definition": "The energy of the products apart less that of the path's end. It includes the surface's relaxation afterwards, and no barrier to it was searched for.", "eV": {"r²SCAN+rVV10": 0.15, "CCSD(T) on a cluster": null, "HSE06-D3(BJ)": 0.16, "rev-vdW-DF2": 0.14, "RPBE": -0.1, "ωB97M-V": 0.19}, "agreement": "The slab's 4 methods with dispersion agree on the sign, and span 0.05 eV, or 33% of r²SCAN+rVV10's value. RPBE, without dispersion, has the opposite sign to r²SCAN+rVV10.", "zero_point_term_to_add_eV": {"r²SCAN+rVV10": -0.04}}], "rate_constants": {"about": "log₁₀ of rates in s⁻¹ over one saddle at one site, by harmonic transition-state theory. Each takes its method's energies, and r²SCAN+rVV10's quantum vibrations of the atoms that the zero-point terms cover, with those under 50 cm⁻¹ raised to that. The spread is that of the methods with dispersion. It isn't the whole error, since tunnelling, other paths, anharmonic motion and the other atoms' entropy are left out. None is given where a barrier is too low for the theory, or from a molecule that the method binds by under 3kT. They haven't been checked against measurements, and aren't rates of growth or etching.", "tables": [{"of": "From the gas over the saddle. It's for a free site and an ideal gas at 1 Torr, and holds while adsorbed molecules mostly desorb again. None is given where they would mostly fill the site.", "rates": [{"celsius": 25, "log10_per_second": {"r²SCAN+rVV10": 0.1, "CCSD(T) on a cluster": -4.8, "HSE06-D3(BJ)": -4.2, "rev-vdW-DF2": 1.3, "RPBE": -1.2, "ωB97M-V": -6.7}, "spread_in_decades": 8.0}, {"celsius": 250, "log10_per_second": {"r²SCAN+rVV10": 2.5, "CCSD(T) on a cluster": -0.3, "HSE06-D3(BJ)": 0.0, "rev-vdW-DF2": 3.1, "RPBE": 1.7, "ωB97M-V": -1.4}, "spread_in_decades": 4.5}, {"celsius": 600, "log10_per_second": {"r²SCAN+rVV10": 3.8, "CCSD(T) on a cluster": 2.1, "HSE06-D3(BJ)": 2.3, "rev-vdW-DF2": 4.2, "RPBE": 3.3, "ωB97M-V": 1.4}, "spread_in_decades": 2.8}]}, {"of": "From the path's start over the saddle. The molecule can desorb instead, so this doesn't rank gases by how readily they react.", "rates": [{"celsius": 25, "log10_per_second": {"r²SCAN+rVV10": null, "CCSD(T) on a cluster": null, "HSE06-D3(BJ)": null, "rev-vdW-DF2": 6.4, "RPBE": null, "ωB97M-V": null}}]}, {"of": "Backwards from the path's end over the saddle. The molecule can desorb instead, so this doesn't rank gases by how readily they react.", "rates": [{"celsius": 25, "log10_per_second": {"r²SCAN+rVV10": -62.5, "HSE06-D3(BJ)": -62.7, "rev-vdW-DF2": -59.9, "RPBE": null, "ωB97M-V": -64.1}, "spread_in_decades": 4.2}, {"celsius": 250, "log10_per_second": {"r²SCAN+rVV10": null, "HSE06-D3(BJ)": null, "rev-vdW-DF2": null, "RPBE": null, "ωB97M-V": -32.0}}]}]}, "notes": ["A separate search over sites and conformers found no product of this equation alone that lies more than 0.05 eV below this path's.", "CCSD(T) on a cluster gave no energy for the path's end and the surface after the step. A closed shell or a doublet on the cluster can't stand for the slab's spin."], "states": {"about": "All of these are r²SCAN+rVV10's, unless a key names another method. An atom's number is its place in the cell, and a bonded neighbour is any atom within about 1.3 times the sum of the covalent radii, which at a saddle can be a mere contact. Energies count from the surface before the step, with any arriving gas far away. An imaginary wavenumber is from DFT's curvature along a direction that the optimiser's model gave, so its size is a lower limit. Stiff vibrations are the harmonic ones above 1300 cm⁻¹, of the atoms around the reacting bonds alone. Atoms' moments are Hirshfeld's. A slab's gap and edges are those of the whole thin slab at its k-points, surface states and underside included, so they aren't the material's own. Those points omit Γ, so they can overstate even the slab's gap, and serve only to compare states. Where a molecule has no bound empty level, its LUMO is a state of its box. The dipole is the whole cell's, and is positive where its positive end is on top.", "in_order": [{"state": "the surface before the step", "is": "a minimum", "lengths_Å": {"C113–C102": 1.62}, "stiff_vibrations_per_cm": [1411, 1421, 1529, 1560, 3062, 3077, 3140, 3156], "bonded_neighbours_Å": {"C102": "C117 1.52, C86 1.58, C113 1.62, C85 1.64", "C113": "H145 1.08, H163 1.08, H161 1.09, C102 1.62"}, "bader_charges_e": {"C102": -0.03, "C113": 0.03}, "gap_eV": {"r²SCAN+rVV10": 4.22, "HSE06-D3(BJ)": 4.59}, "band_edges_from_the_vacuum_eV": {"r²SCAN+rVV10": {"highest_filled": -4.51, "lowest_empty": -0.29}, "HSE06-D3(BJ)": {"highest_filled": -4.97, "lowest_empty": -0.38}}, "dipole_e_Å": 0.04}, {"state": "the arriving gas", "is": "an atom of H", "bonded_neighbours_Å": {"H165": "none"}, "bader_charges_e": {"H165": 0.0}, "moments_muB": {"molecule": 1.0, "H165": 1.0}}, {"state": "the path's start", "is": "a minimum", "energy_eV": -0.1, "lengths_Å": {"C113–H165": 3.02, "C113–C102": 1.62}, "stiff_vibrations_per_cm": [1404, 1419, 1522, 1549, 3047, 3066, 3121, 3151], "bonded_neighbours_Å": {"C102": "C117 1.52, C86 1.58, C113 1.62, C85 1.64", "C113": "H145 1.08, H161 1.09, H163 1.09, C102 1.62", "H165": "none"}, "bader_charges_e": {"C102": -0.03, "C113": 0.03, "H165": -0.02}, "moments_muB": {"cell": 1.0, "H165": 0.82}, "gap_eV": {"r²SCAN+rVV10": 1.49, "HSE06-D3(BJ)": 2.97}, "dipole_e_Å": -0.01}, {"state": "the saddle", "is": "a saddle", "energy_eV": 0.33, "lengths_Å": {"C113–H165": 1.82, "C113–C102": 1.97}, "angles_deg": {"C102–C113–H165": 169}, "imaginary_wavenumber_per_cm": 868, "stiff_vibrations_per_cm": [1391, 1459, 1466, 3081, 3092, 3235, 3280], "bonded_neighbours_Å": {"C102": "C117 1.51, C86 1.56, C85 1.59", "C113": "H145 1.08, H161 1.08, H163 1.08", "H165": "none"}, "bader_charges_e": {"C102": -0.06, "C113": -0.06, "H165": -0.08}, "moments_muB": {"cell": 1.0, "H165": 0.6, "C102": 0.21}, "gap_eV": {"r²SCAN+rVV10": 2.03, "HSE06-D3(BJ)": 2.63}, "dipole_e_Å": -0.18}, {"state": "the path's end", "is": "a minimum", "energy_eV": -4.15, "lengths_Å": {"C113–H165": 1.09, "C113–C102": 4.06}, "bonded_neighbours_Å": {"C102": "C85 1.49, C117 1.50, C86 1.51", "C113": "H165 1.09, H145 1.09, H161 1.09, H163 1.09", "H165": "C113 1.09"}, "bader_charges_e": {"C102": -0.08, "C113": 0.01, "H165": 0.0}, "moments_muB": {"cell": 1.0, "C102": 0.54}, "gap_eV": {"r²SCAN+rVV10": 2.26, "HSE06-D3(BJ)": 2.97}, "dipole_e_Å": 0.0}, {"state": "the surface after the step", "is": "a minimum", "stiff_vibrations_per_cm": [3022], "bonded_neighbours_Å": {"C102": "C85 1.49, C117 1.50, C86 1.51"}, "bader_charges_e": {"C102": -0.09}, "moments_muB": {"cell": 1.0, "C102": 0.54}, "gap_eV": {"r²SCAN+rVV10": 2.27, "HSE06-D3(BJ)": 2.98}, "band_edges_from_the_vacuum_eV": {"r²SCAN+rVV10": {"highest_filled": -3.48, "lowest_empty": -1.21}, "HSE06-D3(BJ)": {"highest_filled": -3.9, "lowest_empty": -0.92}}, "dipole_e_Å": 0.0}, {"state": "the leaving gas", "is": "a molecule of CH₄", "lengths_Å": {"C113–H165": 1.09}, "bonded_neighbours_Å": {"C113": "H145 1.09, H165 1.09, H161 1.09, H163 1.09", "H165": "C113 1.09"}, "bader_charges_e": {"C113": 0.02, "H165": -0.01}, "homo_lumo_gap_eV": {"r²SCAN+rVV10": 9.73, "HSE06-D3(BJ)": 10.18}}]}, "structures": {"about": "Positions in Å of the reacting groups and the atoms that hold them, with the vacuum along +z. The minima and saddles are r²SCAN+rVV10's. The slab is periodic in its plane, so two bonded atoms may be printed a cell apart.", "the path's start": "C85 8.75 7.62 11.45; C86 8.84 10.10 11.53; C102 8.92 8.86 12.51; C113 8.30 9.18 13.97; C117 10.22 8.35 13.12; H145 8.93 9.98 14.35; H161 8.47 8.34 14.64; H163 7.28 9.51 14.12; H165 6.04 10.28 15.65", "the saddle": "C85 8.75 7.61 11.43; C86 8.83 10.09 11.53; C102 8.93 8.83 12.44; C113 8.24 9.21 14.25; C117 10.19 8.36 13.12; H145 8.91 10.03 14.42; H161 8.51 8.31 14.77; H163 7.19 9.46 14.30; H165 7.92 9.69 15.98", "the path's end": "C85 8.77 7.59 11.35; C86 8.82 10.08 11.48; C102 8.93 8.78 12.24; C113 7.79 9.10 16.13; C117 10.07 8.38 13.13; H145 8.54 9.81 15.77; H161 8.22 8.10 16.13; H163 6.93 9.13 15.47; H165 7.49 9.38 17.14"}, "run_times": ["search for the lowest product with the learned potential PET-MAD and D3(BJ), 3 runs (162 to 165 atoms): 199 to 359 s each on 16 vCPUs (AMD EPYC, Intel Xeon).", "r²SCAN+rVV10 relaxation, with the learned potential PET-MAD choosing the steps, 12 runs (160 to 165 atoms): 33 to 550 s each on 16 vCPUs (AMD EPYC, Intel Xeon).", "r²SCAN+rVV10 single point, with a search for lower electronic states, 15 runs (160 to 165 atoms): 59 to 574 s each on 16 vCPUs (AMD EPYC, Intel Xeon).", "r²SCAN+rVV10 relaxation of a molecule in the DFT code, with the learned potential PET-MAD choosing the steps, 4 runs (1 to 5 atoms): 10 to 56 s each on 8 vCPUs (AMD EPYC, Intel Xeon).", "r²SCAN+rVV10 single point of a molecule in the DFT code, with a search for lower electronic states, 4 runs (1 to 5 atoms): 17 to 70 s each on 8 vCPUs (AMD EPYC, Intel Xeon).", "relaxations with the learned potential PET-MAD and D3(BJ) (164 atoms): 305 s on 8 vCPUs (AMD EPYC).", "search for the step's paths with the learned potential PET-MAD and D3(BJ) (165 atoms): 9,527 s on 16 vCPUs (AMD EPYC).", "starts for a second search with the learned potential PET-MAD and D3(BJ) (165 atoms): 171 s on 8 vCPUs (AMD EPYC).", "searches for saddles and their ends with a learned potential, and not DFT (165 atoms): 22 s on one shared H100.", "single points on a second search's paths with the learned potential PET-MAD and D3(BJ) (165 atoms): 62 s on 4 vCPUs (Intel Xeon).", "r²SCAN+rVV10 search for saddles and their ends in the DFT code, with the learned potential PET-MAD choosing the steps (165 atoms): 910 s on 16 vCPUs (AMD EPYC).", "first guesses at the step's saddles with the learned potential PET-MAD and D3(BJ) (165 atoms): 167 s on 16 vCPUs (Intel Xeon).", "relaxations with a learned potential, and not DFT (160 atoms): 12 s on one shared H100.", "checks of the proposed structures with the learned potential PET-MAD and D3(BJ) (165 atoms): 63 s on 8 vCPUs (AMD EPYC).", "rev-vdW-DF2 single point of a molecule in the DFT code, with a search for lower electronic states, 2 runs (1 to 5 atoms): 11 to 29 s each on 8 vCPUs (AMD EPYC, Intel Xeon).", "RPBE single point of a molecule in the DFT code, with a search for lower electronic states, 2 runs (1 to 5 atoms): 8 to 21 s each on 8 vCPUs (AMD EPYC, Intel Xeon).", "HSE06-D3(BJ) single point of a molecule in the DFT code, with a search for lower electronic states, 2 runs (1 to 5 atoms): 8 to 35 s each on 8 vCPUs (AMD EPYC, Intel Xeon).", "ωB97M-V single point of a molecule in the DFT code, with a search for lower electronic states, 2 runs (1 to 5 atoms): 20 to 106 s each on 8 vCPUs (AMD EPYC, Intel Xeon).", "rev-vdW-DF2 single point, with a search for lower electronic states (164 atoms): 84 s on 16 vCPUs (Intel Xeon).", "RPBE single point, with a search for lower electronic states (164 atoms): 110 s on 16 vCPUs (Intel Xeon).", "HSE06-D3(BJ) single point, with a search for lower electronic states (164 atoms): 19 s on one H100.", "ωB97M-V single point, with a search for lower electronic states (164 atoms): 46 s on one H100.", "rev-vdW-DF2 single points on 4 structures in the DFT code, with a search for lower electronic states (165 atoms): 505 s on 16 vCPUs (Intel Xeon).", "RPBE single points on 4 structures in the DFT code, with a search for lower electronic states (165 atoms): 642 s on 16 vCPUs (Intel Xeon).", "HSE06-D3(BJ) single points on 4 structures in the DFT code, with a search for lower electronic states (165 atoms): 86 s on one H100.", "ωB97M-V single points on 4 structures in the DFT code, with a search for lower electronic states (165 atoms): 172 s on one H100.", "r²SCAN+rVV10 force constants by finite differences in the DFT code, 5 runs (160 to 165 atoms): 783 to 2,434 s each on 16 vCPUs (Intel Xeon).", "r²SCAN+rVV10 force constants by finite differences in the DFT code, 2 runs (1 to 5 atoms): 29 to 114 s each on 8 vCPUs (AMD EPYC, Intel Xeon).", "search for open lines to the bond with the learned potential PET-MAD and D3(BJ) (165 atoms): 605 s on 16 vCPUs (Intel Xeon).", "r²SCAN+rVV10 search for a direct attack in the DFT code, with the learned potential PET-MAD choosing the steps, 5 runs (165 atoms): 1,401 to 6,289 s each on 16 vCPUs (AMD EPYC, Intel Xeon).", "single points of a molecule or a capped cluster in HSE06-D3(BJ), ωB97M-V, r²SCAN+rVV10, in a triple-zeta basis, in the DFT code, 5 runs (1 to 18 atoms): 4 to 15 s each on 8 vCPUs (AMD EPYC, Intel Xeon).", "CCSD(T) of a molecule or a capped cluster in a triple-zeta basis, with MP2 in a quadruple-zeta one, in the DFT code, 5 runs (1 to 18 atoms): 3 to 508 s each on 8 vCPUs (AMD EPYC, Intel Xeon)."]}